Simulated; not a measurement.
{"subject": "Diffusion of one Ti adatom on monolayer h-BN", "series": ["Adatoms on monolayer h-BN, in which the adatom changes", "Ti adatoms on free-standing monolayers, in which the monolayer changes"], "substrate": "The cell has B₂₅N₂₅ and one adatom, in 12.50 × 12.50 Å at 60°, and is 15.5 Å high. The sheet is free-standing, with no atom held, and its unstrained r²SCAN+rVV10 lattice constant is 2.499 Å. The clean slab was relaxed in each semilocal method, also from one random shake, which found nothing lower by over 0.02 eV.", "method": {"r²SCAN+rVV10": "Plane-wave PAW in the DFT code, with a cutoff of 510 eV (the middle of a smooth one), 2 × 2 k-points centred on Γ, Gaussian smearing of 0.01 eV extrapolated to zero, and a dipole correction. Spin is collinear, with a free moment. Each site and saddle is converged to 0.03 eV/Å on DFT's own forces, and each saddle's DFT curvature along its path is negative or nearly zero, unless a doubt says otherwise. Forces had an SCF tolerance of 1e-6 eV an atom, which is looser than the default. Each energy had the default, and the program's search for lower electronic states.", "rev-vdW-DF2": "Converged in the same way at its own lattice constant (+0.4%), with a cutoff of 510 eV. r²SCAN+rVV10's points didn't give its barriers, so it had a search of its own, from those paths.", "PBEsol": "Converged in the same way at its own lattice constant (+0.2%), with a cutoff of 510 eV. r²SCAN+rVV10's points didn't give its barriers, so it had a search of its own, from those paths.", "HSE06+D3(BJ)": "Single points on r²SCAN+rVV10's structures, at 510 eV, with the search for lower electronic states. D3 has its published weights, under which its coefficients can jump along a path, so the barriers are HSE06's without it. Only each route's highest saddle was repeated.", "search": "The learned potential PET-MAD-S v1.6.0 and then PET-OMat-S v1.0.0, corrected to this case's 18 r²SCAN+rVV10 points, proposed the structures. From 6 unlike places it found 1 site and traced 1 path between sites. Exchange with the surface's atoms isn't covered. Every energy here is DFT's, but which sites a saddle joins, and the stability of each point in other directions, rest on that corrected potential.", "left_out": "The energies have no zero-point or thermal part, and no spin–orbit coupling. The cell is neutral, and the surface has no defects but those named."}, "known_errors": ["Against 87 measured barriers on flat faces, mostly of metals, r²SCAN+rVV10's median error is 26% (0.08 eV), more often too high than too low, which misses our mark of 20%. Between cases that share an adatom or a substrate and differ by over 0.1 eV, it has the right order in 169 of 186 pairs, with a mean error of 47% of the mean difference. The measurements have errors too, and those of different laboratories sometimes differ severalfold. Only 9 of them aren't on metals (Ge(001), Si(001), TiO2(110), graphene), and there the median error is 31% (0.09 eV), or 26% in PBEsol.", "Against 26 measured adsorption energies of metal atoms, nearly all on metals, r²SCAN+rVV10's median error is 26% (0.53 eV; always guessing the measured median gives 15%), and it binds too strongly in 21. That misses our mark of 10%.", "A harder search from other starts, begun on another potential, was made for 10 random cases of this sort. It changed 1 of 8 barriers by over 0.03 eV (+0.03 eV), and 1 more had a value in only one of the searches. Rearranged structures are only met by chance, and it met one over 0.1 eV below the usual search's lowest in none of those cases. In one its lowest site was 0.4 eV (15%) higher.", "In 5 random cases on sheets, a wider cell changed barriers by a mean of 0.01 eV (2% of their mean size) and at most 0.02 eV, and adsorption energies by a mean of 0.03 eV (1% of their mean size) and at most 0.08 eV. In 1 case the larger cell gave no barrier."], "meanings": "An adsorption energy is from the clean slab and the free atom, and is negative where the atom binds. A barrier for hopping is the highest saddle on the lowest route that was found from the adatom's lowest site to a copy of it, less that site's energy. A structure counts as rearranged, and not as a site, if an atom of the slab has left its place, or if the adatom lies over 2 Å below where it would touch the slab from above (by covalent radii).", "energies_eV": {"barrier for hopping, in the easiest direction": {"r²SCAN+rVV10": 0.193, "rev-vdW-DF2": 0.194, "PBEsol": 0.28, "HSE06": 0.162}, "adsorption energy": {"r²SCAN+rVV10": -0.829, "rev-vdW-DF2": -0.927, "PBEsol": -1.124, "HSE06+D3(BJ)": -0.669}}, "agreement_between_methods": ["The barrier for hopping spans 0.118 eV among these 4 methods, or 57% of their mean size.", "The adsorption energy spans 0.455 eV among these 4 methods, or 51% of their mean size.", "They agree on the sign of each energy that more than one of them gives."], "rates_per_second": {"about": "At 25, 100, 250 and 400 °C, for crossing one copy of that saddle from the site that its barrier counts from, by transition-state theory with no tunnelling or recrossing. Every method takes r²SCAN+rVV10's prefactors, which treat the adatom alone, on a held slab, as a quantum harmonic oscillator. The prefactors haven't been checked against measurements, and an error of 0.1 eV in a barrier changes a rate 49-fold at 25 °C and 5.6-fold at 400 °C.", "hopping, in the easiest direction": {"prefactor": "5.3e12, 5.3e12, 5.3e12, 5.3e12 (from vibrations of 2.3, 2.3 and 5.0 THz at the site, and 1.1 and 4.4 THz across the saddle)", "note": "The barrier is under 3 kT from 400 °C in HSE06. The motion is then no longer by separate hops, and the rate is only a scale.", "r²SCAN+rVV10": "2.9e9, 1.3e10, 7.3e10, 1.9e11", "rev-vdW-DF2": "2.8e9, 1.3e10, 7.2e10, 1.9e11", "PBEsol": "9.9e7, 8.8e8, 1.1e10, 4.2e10", "HSE06": "9.8e9, 3.4e10, 1.5e11, 3.2e11", "fastest_over_slowest": "99, 39, 14, 7.6"}}, "routes_in_r²SCAN+rVV10": {"barrier for hopping, in the easiest direction": "Routes of this height span the whole plane. On the corrected potential one of them has 1 move, of 2.5 Å, and advances by (1.2, 2.2) Å."}, "sites_and_saddles_in_r²SCAN+rVV10": {"lowest site": {"place": "a hexagon's centre", "nearest_neighbours_A": "3 N at 2.49, 3 B at 2.51", "height_over_the_clean_slab's_outermost_atom_A": 2.07, "most_displaced_atom_of_the_slab": "N, by 0.04 Å", "adatom's_Bader_charge_e": 0.38, "adatom's_Hirshfeld_moment_muB": 3.23, "cell's_moment_muB": 4.0, "highest_filled_and_lowest_empty_level_at_the_sampled_k_points_from_the_vacuum_eV": {"r²SCAN+rVV10": [-3.36, -1.96], "HSE06+D3(BJ)": [-3.57, -1.83]}, "atoms_around_the_adatom_A": "Ti 0.00 0.00 0.00; N 0.00 1.44 -2.03; N -1.25 -0.72 -2.03; N 1.25 -0.72 -2.03; B -1.27 0.73 -2.04; B 1.27 0.73 -2.04; B 0.00 -1.46 -2.04; B 0.00 2.90 -2.04; B 2.51 -1.45 -2.04; B -2.51 -1.45 -2.04; N -2.51 1.45 -2.09; N 2.51 1.45 -2.09; N 0.00 -2.90 -2.10"}, "saddle of the hop": {"energy_over_the_lowest_site_eV": 0.193, "place": "a bond's middle", "nearest_neighbours_A": "1 N at 2.41, 1 B at 2.48, 2 B at 2.96", "height_over_the_clean_slab's_outermost_atom_A": 2.37, "most_displaced_atom_of_the_slab": "B, by 0.05 Å", "adatom's_Bader_charge_e": 0.31, "adatom's_Hirshfeld_moment_muB": 3.4, "cell's_moment_muB": 4.0, "highest_filled_and_lowest_empty_level_at_the_sampled_k_points_from_the_vacuum_eV": {"r²SCAN+rVV10": [-3.31, -1.7], "HSE06+D3(BJ)": [-3.76, -1.74]}, "adatom's_rough_share_of_the_motion_along_the_path": 0.93, "atoms_around_the_adatom_A": "Ti 0.00 0.00 0.00; N 0.49 0.28 -2.34; B -0.77 -0.45 -2.32; B 0.49 1.73 -2.35; B 1.75 -0.45 -2.35; N -2.02 0.28 -2.35; N -0.76 -1.90 -2.35; N -0.77 2.45 -2.37; N 1.74 -1.89 -2.37; B -2.02 1.73 -2.37; B 0.49 -2.62 -2.37; N 1.74 2.44 -2.37; N 2.99 0.28 -2.37; B -3.27 -0.44 -2.35; B -2.02 -2.61 -2.35; B 2.99 1.72 -2.37"}}, "in_the_other_searches": {"rev-vdW-DF2": {"lowest site": {"place": "a hexagon's centre", "nearest_neighbours_A": "3 N at 2.46, 3 B at 2.49", "size_of_the_adatom's_moment_muB": 3.15}, "saddle of the easiest hop": {"place": "the site above N", "nearest_neighbours_A": "1 N at 2.31, 3 B at 2.71", "size_of_the_adatom's_moment_muB": 3.29}}, "PBEsol": {"lowest site": {"place": "a hexagon's centre", "nearest_neighbours_A": "3 N at 2.41, 3 B at 2.43", "size_of_the_adatom's_moment_muB": 3.08}, "saddle of the easiest hop": {"place": "the site above N", "nearest_neighbours_A": "1 N at 2.25, 1 B at 2.62, 2 B at 2.64", "size_of_the_adatom's_moment_muB": 3.21}}}, "clean_surface": {"band_edges_on_a_Γ_centred_3x3_mesh_from_the_vacuum_eV": {"r²SCAN+rVV10": [-6.04, -0.84], "HSE06+D3(BJ)": [-6.57, -0.9]}, "the_same_at_the_k_points_of_the_adatom's_runs,_which_can_miss_the_edges": {"r²SCAN+rVV10": [-6.23, -0.84], "HSE06+D3(BJ)": [-6.77, -0.9]}}, "free_atom": {"moment_muB": {"r²SCAN+rVV10": 4.0, "rev-vdW-DF2": 3.5, "PBEsol": 4.0, "HSE06+D3(BJ)": 2.0}, "note": "Each is that method's lowest state, while the real atom has 2 unpaired electrons (by ASE's table)."}, "run_times": ["r²SCAN+rVV10 scan of a sheet's lattice constant in the DFT code (2 atoms): 7 s on 8 vCPUs (AMD EPYC).", "r²SCAN+rVV10 relaxation of a clean slab (50 atoms): 38 s on 16 vCPUs (AMD EPYC).", "search for sites and paths on the learned potential PET-MAD-S v1.6.0 (51 atoms): 64 s on 8 vCPUs (AMD EPYC).", "r²SCAN+rVV10 single points that steer the search in the DFT code, 4 runs (51 atoms): 75 to 394 s each on 16 vCPUs (AMD EPYC, AMD EPYC 9755, Intel Xeon, Intel Xeon 6975P-C).", "search for sites and paths on the learned potential PET-OMat-S v1.0.0, corrected to the DFT points so far, 7 runs (51 atoms): 61 to 240 s each on 8 vCPUs (AMD EPYC).", "r²SCAN+rVV10 points that settle a minimum, and its search for lower states, in the DFT code (51 atoms): 148 s on 16 vCPUs (AMD EPYC).", "r²SCAN+rVV10 points that settle a saddle, and its search for lower states, in the DFT code (51 atoms): 355 s on 16 vCPUs (AMD EPYC).", "r²SCAN+rVV10 single point of a clean slab, with the search for lower states, in the DFT code (50 atoms): 35 s on 16 vCPUs (AMD EPYC).", "r²SCAN+rVV10 states of a free atom in the DFT code (1 atoms): 75 s on 8 vCPUs (AMD EPYC).", "r²SCAN+rVV10 single point of a clean slab, for its band edges, in the DFT code (50 atoms): 6 s on one H200.", "r²SCAN+rVV10 single points for the adatom's vibrations in the DFT code, 2 runs (51 atoms): 139 to 238 s each on 16 vCPUs (AMD EPYC 9755, Intel Xeon 6975P-C).", "rev-vdW-DF2 scan of a sheet's lattice constant in the DFT code (2 atoms): 8 s on 8 vCPUs (AMD EPYC).", "rev-vdW-DF2 relaxation of a clean slab, 2 runs (50 atoms): 7 to 60 s each on 16 vCPUs (AMD EPYC).", "rev-vdW-DF2 single point of a clean slab, with the search for lower states, in the DFT code (50 atoms): 23 s on 16 vCPUs (AMD EPYC).", "rev-vdW-DF2 states of a free atom in the DFT code (1 atoms): 124 s on 8 vCPUs (AMD EPYC).", "rev-vdW-DF2 points that settle a minimum, and its search for lower states, in the DFT code (51 atoms): 162 s on 16 vCPUs (Intel Xeon).", "rev-vdW-DF2 points that settle a saddle, and its search for lower states, in the DFT code (51 atoms): 3,272 s on 16 vCPUs (Intel Xeon).", "rev-vdW-DF2 single points that steer the search in the DFT code (51 atoms): 162 s on 16 vCPUs (Intel Xeon).", "PBEsol scan of a sheet's lattice constant in the DFT code (2 atoms): 7 s on 8 vCPUs (AMD EPYC).", "PBEsol relaxation of a clean slab, 2 runs (50 atoms): 7 to 28 s each on 16 vCPUs (AMD EPYC).", "PBEsol single point of a clean slab, with the search for lower states, in the DFT code (50 atoms): 20 s on 16 vCPUs (AMD EPYC).", "PBEsol states of a free atom in the DFT code (1 atoms): 69 s on 8 vCPUs (AMD EPYC).", "PBEsol points that settle a minimum, and its search for lower states, in the DFT code (51 atoms): 222 s on 16 vCPUs (Intel Xeon).", "PBEsol points that settle a saddle, and its search for lower states, in the DFT code (51 atoms): 691 s on 16 vCPUs (Intel Xeon).", "PBEsol single points that steer the search in the DFT code (51 atoms): 79 s on 16 vCPUs (AMD EPYC 9755).", "HSE06+D3(BJ) single point of a clean slab, with the search for lower states, in the DFT code (50 atoms): 27 s on one H200.", "HSE06+D3(BJ) states of a free atom in the DFT code (1 atoms): 41 s on 8 vCPUs (AMD EPYC).", "HSE06+D3(BJ) single point of a clean slab, for its band edges, in the DFT code (50 atoms): 14 s on one H200.", "HSE06+D3(BJ) single points, with the search for lower states, in the DFT code (51 atoms): 1,262 s on 32 vCPUs (AMD EPYC 9755)."]}